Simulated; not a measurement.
{"formula": "CaY2Ag3", "space_group": "P4/mmm", "property": "relaxed structure and formation energy", "method": {"name": "r²SCAN", "program": "dft", "known_error": "On alloys and other crystals with few anions or none in our tests, it missed measured formation enthalpies by 0.05 eV per atom and volumes by 1.5% on average. Its competing phases and elements may have used one too. Put on one zero, their energies agreed within 0.13 meV per atom in nine of ten, but about one magnetic run in fifty ended in another state."}, "notes": ["A learned potential took the relaxation's first steps, and DFT finished it. No distortion of lower symmetry was looked for, except any that an order of spins or orbitals brings, so the crystal may be unstable against one.", "The hull is built from a list of measured and predicted phases of these elements, in the same method. Most of those were relaxed by a learned potential and then loosely by DFT, which in a few left the potential's cell as it was.", "In our tests the cohesive energies of 22 transition metals missed by 0.4 eV per atom on average, and a compound carries its elements' errors in proportion.", "The states at the Fermi level are averaged over about 0.1 eV.", "A label such as Ag1 counts that element's sites, in the structure's order.", "The formation energy is relative to fcc Ca, hcp Y (ferromagnetic in r²SCAN, unlike the real metal; the moments lower that metal by about 40 meV per Y atom) and fcc Ag.", "Our list of phases has no other structure of this formula, so none was compared."], "structure": {"cell": {"a": 3.631, "c": 11.033}, "sites": [["Ca", "1a", 0, 0, 0], ["Y", "2g", 0, 0, 0.3342], ["Ag", "1d", 0.5, 0.5, 0.5], ["Ag", "2h", 0.5, 0.5, 0.18]], "relaxed_in": "r²SCAN", "before_relaxation": {"source": "a calculated one from the Alexandria database", "space_group": "P4/mmm", "cell": {"a": 3.648, "c": 11.118}, "sites": [["Ca", "1a", 0, 0, 0], ["Y", "2g", 0, 0, 0.3342], ["Ag", "1d", 0.5, 0.5, 0.5], ["Ag", "2h", 0.5, 0.5, 0.1791]]}}, "values": {"formation_energy_eV_per_atom": -0.307, "energy_above_hull_meV_per_atom": 11, "cohesive_energy_eV_per_atom": 3.46, "band_gap_eV": 0.0, "states_at_fermi_level_per_eV_per_atom": 0.61, "unenhanced_sommerfeld_coefficient_mJ_per_K2_per_mol_of_atoms": 1.44, "density_g_per_cm3": 6.18, "volume_Å3_per_atom": 24.24, "magnetic_order": "none", "dimensions_of_bonding": 3, "is_polar": false, "nearest_neighbours_Å": {"Y–Ag": 3.08, "Ca–Ag": 3.25}, "neighbours": {"Ca": "8 Ag at 3.25 Å, 4 Ca at 3.63 Å and 2 Y at 3.69 Å", "Y": "8 Ag (4 at 3.08 and 4 at 3.15 Å), 5 Y (4 at 3.63 and 1 at 3.66 Å) and 1 Ca at 3.69 Å", "Ag1": "8 Y at 3.15 Å and 6 Ag (2 at 3.53 and 4 at 3.63 Å)", "Ag2": "4 Y at 3.08 Å, 4 Ca at 3.25 Å and 5 Ag (1 at 3.53 and 4 at 3.63 Å)"}, "lowest_mixture_of_other_formulas": [{"formula": "YAg", "space_group": "Pm-3m", "share_of_atoms": 0.667, "formation_energy_eV_per_atom": -0.323, "structure_is_from": "the Materials Project"}, {"formula": "CaAg", "space_group": "Pnma", "share_of_atoms": 0.333, "formation_energy_eV_per_atom": -0.308, "structure_is_by_analogy": true}], "energy_above_that_mixture_meV_per_atom": 11}, "notes_on_the_results": {"notes": ["The CaAg in the mixture lies 2 meV per atom below a measured form, which is in space group Cmcm (COD 1509163).", "The relaxed crystal is itself among the listed phases, one from Alexandria.", "No lower state came from starting with parallel or opposed spins."]}, "run_times": {"relaxation_and_ground_state": ["The learned potential PET-MAD, first guess at the structure, which DFT may not use (6 atoms): 12 s on 4 vCPUs (Intel Xeon).", "r²SCAN single point, 11 runs: from 8 s (6 atoms, 256 k-points, light settings) to 39 s (12 atoms, 128 k-points, spin-polarised, light settings) on 4 vCPUs (AMD EPYC), summing to 3.6 min.", "r²SCAN relaxation (6 atoms, 256 k-points, 4 steps): 14 s on 4 vCPUs (AMD EPYC).", "r²SCAN relaxation (6 atoms, 588 k-points, 4 steps): 8 s on 16 vCPUs (AMD EPYC).", "r²SCAN single point with band energies (6 atoms, 324 k-points, bands at 156 k-points): 19 s on 4 vCPUs (AMD EPYC).", "Together these used 20 vCPU-minutes."]}}